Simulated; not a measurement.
{"formula": "Ag3AuSe2", "space_group": "I4_132", "property": "point defect", "of": {"defect": "Sm on Ag's site"}, "method": {"name": "HSE06 supercell at one k-point, with the atoms held where r²SCAN left them after a search in PBEsol, and corrected for its size, with the 4f electrons of Sm held in the core, as many as Sm³⁺ has", "program": "VASP 6.6.1, with our DFT code for the band gap and the permittivities, and pydefect 0.10.1 for the correction", "known_error": "This sort of defect wasn't checked systematically, but donors' levels deeper than 0.1 eV were 0.3 eV from measured ones on average, and anion vacancies' 0.5 eV; any level at which the 4f shell of Sm gains or loses an electron is missing, and so is any charge that needs one."}, "notes": ["Only the nearest neighbours are listed, so longer bonds may be left out.", "A shallow level's depth isn't the hybrid's own, since the model takes its mass and permittivity from the study in r²SCAN.", "The remaining notes are on the crystal's structure and ground state.", "r²SCAN puts Cu's and Ag's filled d levels too high, so such a compound's gap is typically 0.6 to 1.1 eV too narrow, and can close."], "caution": "Some of these results are doubtful; see the notes after them.", "structure": {"cell": {"a": 10.036}, "sites": [["Ag", "24f", 0.3708, 0, 0.25], ["Au", "8a", 0.125, 0.125, 0.125], ["Se", "16e", 0.2675, 0.2675, 0.2675]], "relaxed_in": "r²SCAN", "starting_structure": "a measured one from the Crystallography Open Database"}, "values": {"host_band_gap_eV": 0.89, "stable_charges": [2, 1, 0], "further_charges_may_be_stable": true, "transition_levels": [{"charges": "+2/+1", "above_valence_band_eV": 0.86, "below_conduction_band_eV": 0.03, "kind": "shallow donor"}, {"charges": "+1/0", "above_valence_band_eV": 0.89, "below_conduction_band_eV": 0.0, "kind": "shallow donor"}]}, "ground_state": {"method": "r²SCAN", "program": "our DFT code", "energy_above_hull_meV_per_atom": 0, "magnetic_order": "none"}, "notes_on_the_results": {"notes": ["Charges from +2 to 0 were calculated, in a supercell of 48 atoms whose images lie 10.0 Å apart. There, at one mean-value k-point, away from Γ, VASP relaxed ten defect structures with PBEsol, and then, with r²SCAN, the best at each charge that the defect held. A relaxation stops, often at its first step in the second functional, once it is predicted to gain under 4 meV more in the first or 8 meV in the second, and that gain is counted. One that runs out of steps may have up to 50 meV left. The size correction (after Kumagai and Oba) uses a static permittivity of 21, from our DFT code's perturbation theory with r²SCAN. That functional gives this crystal a direct gap of only 0.43 eV, so the permittivity is a rough one, from a coarse k-mesh that avoids the points of high symmetry.", "VASP then ran HSE06 on two of the defect's structures and on the perfect cell, with the atoms held. Those are the states that were stable in r²SCAN or might become so, and the hybrid hasn't tested any other charge. The valence-band top is the perfect cell's highest level, moved by r²SCAN's step from its k-point to the true top, and the gap of 0.9 eV is HSE06's by our DFT code. These values leave out spin–orbit coupling, which widens the ground state's gap by 0.02 eV.", "As the Fermi level rises through the gap, the defect's charge goes from +2 to +1, then 0. (+2/+1) is shallow: no deeper state of its electron was found, and a hydrogen-like model with a calculated band mass of 0.2 free-electron masses binds it by roughly 0.025 eV. (+1/0) is shallow: no deeper state of its electron was found, and a hydrogen-like model with a calculated band mass of 0.2 free-electron masses binds it by under 0.01 eV. No negative state was found to be stable in the gap.", "Counting from the valence-band top, the study from r²SCAN's energies, in the same gap, has (+2/+1) shallow, about 0.025 eV from the conduction-band bottom by a hydrogen-like model; (+1/0) shallow, under 0.01 eV from the conduction-band bottom by a hydrogen-like model.", "At a charge of +2, it has 4 Se at 2.82 to 2.90 Å, 2 Au at 3.15 to 3.19 Å and 4 Ag at 3.26 to 3.36 Å, where Ag had 4 Se at 2.76 to 2.88 Å, 4 Ag at 3.04 to 3.11 Å and 2 Au at 3.04 Å.", "In HSE06 some of the charge is in a band at a charge of +1, so that state is left out.", "The 4f electrons of Sm are held in the core, so any band edge, level or trapping that they would bring is left out. No run was made at a negative charge, since the search stops where PBEsol shows no level of the defect's own for more electrons, so such a state isn't ruled out.", "These further numbers aren't settled. A state at a charge of +1 isn't counted, since some of the charge is in a band. If it is counted, then by HSE06's own states, at +2 and +1, (+2/+1) lies 0.41 eV inside the conduction band. The energy of so spread an electron depends on the cell. At its one k-point, the perfect crystal's lowest empty level lies 0.77 eV above the conduction-band bottom, and the electron gains up to 0.13 eV by exchange with itself.", "The remaining notes are on the crystal's structure and ground state.", "The ground state's band edges weren't searched for again with spin–orbit coupling, so its gap with that may be too wide."]}, "run_times": {"this_property": ["Our DFT code, HSE06 single point, 2 runs (24 atoms, 3×3×3 k-mesh): 1.7 min each on 16 vCPUs (AMD EPYC).", "Our DFT code, r²SCAN single point with band energies (24 atoms, 32 k-points, bands at 4 k-points): 22 s on 4 vCPUs (AMD EPYC).", "Our DFT code, r²SCAN DFPT permittivity and Born charges with their ground state (24 atoms, 3×3×3 k-mesh): 12 min on 16 vCPUs (AMD EPYC).", "Our DFT code, r²SCAN DFPT Γ-point phonons with their ground state (24 atoms, 3×3×3 k-mesh): 35 min on 16 vCPUs (AMD EPYC).", "pydefect, finite-size charge corrections, 8 runs: 2 to 3 s each on 4 vCPUs (AMD EPYC), summing to 18 s.", "Its runs, timed or not, include those on the perfect crystal, and the semilocal search for the defect's structures."]}}